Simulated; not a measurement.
{"formula": "FeNiPd6", "space_group": "P4/mmm", "property": "band gap", "method": {"name": "HSE06, without phonons or spin–orbit coupling", "program": "dft", "known_error": "In our tests HSE06 closed several narrow gaps, of up to 0.3 eV, and an optical one of 0.75 eV. A zero can also be false where the real crystal has a lower symmetry."}, "notes": ["The remaining notes are on the crystal's structure and ground state.", "r²SCAN puts the magnetic metals Cr, Fe and Co too low in energy beside many of their compounds, so one that has been made can seem unstable, most of all where that element is among its competing phases.", "r²SCAN can give a metal moments that are too large, or that the real one lacks, and can choose the wrong order."], "structure": {"cell": {"a": 5.457, "c": 3.833}, "sites": [["Fe", "1a", 0, 0, 0], ["Ni", "1c", 0.5, 0.5, 0], ["Pd", "2f", 0, 0.5, 0], ["Pd", "4k", 0.2491, 0.2491, 0.5]], "relaxed_in": "r²SCAN", "starting_structure": "a calculated one from the Alexandria database"}, "values": {"band_gap_eV": 0.0}, "ground_state": {"method": "r²SCAN", "program": "dft", "energy_above_hull_meV_per_atom": 45, "band_gap_eV": 0.0, "magnetic_order": "ferromagnetic"}, "notes_on_the_results": {"notes": ["Neither spin has a gap at the Fermi level in HSE06."]}, "run_times": {"this_property": ["HSE06 single point with band energies (8 atoms, 175 k-points, bands at 11 k-points, spin-polarised): 51 s on 16 vCPUs (AMD EPYC).", "HSE06 single point (8 atoms, 175 k-points, spin-polarised): 28 s on 16 vCPUs (AMD EPYC).", "Together these used 21 vCPU-minutes."]}}